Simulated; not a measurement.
{"material": "amorphous ScTaO₄ on SiGe", "family": "amorphous insulators on silicon, germanium and other cubic channels", "design": {"channel": "SiGe", "host": "Ta", "guest": "Sc", "share": 0.5, "nitrogen": 0}, "what": "one periodic stack of amorphous ScTaO₄ and SiGe(001), with two interfaces", "formula": "Sc20Ta20Ge44O96Si44", "method": "A stack is periodic, with two abrupt interfaces on SiGe(001), and has no native oxide, interlayer, hydrogen or fixed charge. The insulator has just enough extra anions to take the electrons of the faces' cut bonds. The channel is an unstrained, ordered cell of eight atoms, and not a random alloy. The insulator was melted and quenched between the faces by the learned potential PET-MAD, with every mass set to 25 u, under restraints that keep the channel whole, its back bonds free of anions, the anions apart and the film unpolarised. Then r²SCAN relaxed it for up to about eight steps at one k-point, with the channel's inner planes held, and lined up the two sides by the potentials at their atoms. The insulator's edges are medians over 6 cells of the glass alone, which PET-MAD quenched and r²SCAN relaxed. They are from PBE0 with 1/ε∞ of exact exchange, in one snapshot of PET-MAD's zero-point and 300 K vibrations. The channel's edges are HSE06's at r²SCAN's lattice, with the valence edge raised as spin–orbit coupling raises r²SCAN's. The code is our DFT code, but for the channel's lattice and spin–orbit shift and the glass's ε∞, which are VASP's.", "check_against_measurements": {"summary": "This method failed its check, against internal photoemission from one group on 12 channels and photoemission from seven groups on silicon. Between channels, a change in the insulator's conduction edge over the channel's valence edge was 0.68 eV off (root mean square), where 0.5 was allowed and predicting no change gives 0.70. A change of insulator was 0.69 eV off for electrons, against 0.64, and 0.87 for holes, against 0.92. Without silica, both were about twice as far off as predicting no change. Against internal photoemission, the conduction edges of insulators other than silica lay 0.5 eV too low on silicon, on average, and 0.5 eV too high on germanium. Barriers for holes were 0.7 eV too high on average, and Al₂O₃'s and HfO₂'s on silicon 0.9 to 2.3 eV too high. Nine of the alloy channels weren't compared, SiGe among them. The channel's gap, which the barrier for electrons subtracts, is unchecked, as are the density, the permittivity and the bonds.", "properties": {}}, "caveats": ["The potential feels no long-range field, and it sets where the ions near the interface end up, and so the interface's dipole. Melting eight pairs again in r²SCAN moved their mean barriers by up to 0.7 eV, and the standard errors leave that out.", "A stack has a gap if r²SCAN gives it over 0.3 eV at its one k-point. The others are averaged in, and the mean is unsound if they are the majority.", "By our own rule, a cell is partly crystallised if its cations' strongest Bragg peak is over half a perfect crystal's. Glassy ones have 0.15 to 0.4 of it, and some lie between.", "The hybrid's gaps of these glasses can miss those of real films by about 2 eV either way. Silica's is 9.9 eV against a measured 8.9 (Afanas'ev and Stesmans, 2000)."], "this_stack": {"electron_barrier_ev": 1.227, "hole_barrier_ev": 3.634, "r2scan_gap_at_one_k_point_ev": 1.127}, "mean_of_all_stacks": {"electron_barrier_ev": 1.382, "hole_barrier_ev": 3.479, "percent_with_a_gap": 90.0}, "partly_crystallised": false, "strongest_bragg_peak_of_the_cations": 0.271, "mean_atom_of_the_channel_faces": {"bonds_to_insulator_anions": 2.062, "bonds_to_insulator_cations": 0.062, "bonds_along_the_face": 0.0, "share_with_under_four_bonds": 0.0}, "largest_force_left_ev_angstrom": 0.066, "quench_ps": 13.8, "structure_from_learned_potential": {"lattice_angstrom": [[11.106, 0.0, 0.0], [0.0, 11.106, 0.0], [0.0, 0.0, 32.199]], "sites_fractional": [["Si", 0.0417, 0.0146, 0.439], ["Ge", 0.2525, 0.2309, 0.4379], ["Si", 0.0355, 0.5005, 0.4274], ["Ge", 0.23, 0.73, 0.4322], ["Si", 0.5282, 0.0101, 0.4385], ["Ge", 0.7381, 0.221, 0.4308], ["Si", 0.5324, 0.4969, 0.4294], ["Ge", 0.7455, 0.7097, 0.4318], ["Si", 0.1401, 0.3626, 0.3882], ["Ge", 0.3906, 0.1152, 0.3922], ["Si", 0.1233, 0.8748, 0.3894], ["Ge", 0.3856, 0.6177, 0.3919], ["Si", 0.6316, 0.365, 0.3852], ["Ge", 0.8923, 0.1111, 0.3926], ["Si", 0.6256, 0.8678, 0.3933], ["Ge", 0.8877, 0.6077, 0.3858], ["Si", 0.0033, 0.2465, 0.3469], ["Ge", 0.2504, 0.0011, 0.347], ["Si", 0.0023, 0.7507, 0.3456], ["Ge", 0.2529, 0.5008, 0.3459], ["Si", 0.5004, 0.2461, 0.3455], ["Ge", 0.751, 0.9959, 0.3482], ["Si", 0.5032, 0.7492, 0.3475], ["Ge", 0.7484, 0.4967, 0.3432], ["Si", 0.1223, 0.125, 0.3018], ["Ge", 0.3778, 0.375, 0.3018], ["Si", 0.1223, 0.625, 0.3018], ["Ge", 0.3778, 0.875, 0.3018], ["Si", 0.6223, 0.125, 0.3018], ["Ge", 0.8778, 0.375, 0.3018], ["Si", 0.6223, 0.625, 0.3018], ["Ge", 0.8778, 0.875, 0.3018], ["Si", 0.0027, 0.0, 0.2587], ["Ge", 0.2472, 0.25, 0.2587], ["Si", 0.0027, 0.5, 0.2587], ["Ge", 0.2472, 0.75, 0.2587], ["Si", 0.5027, 0.0, 0.2587], ["Ge", 0.7472, 0.25, 0.2587], ["Si", 0.5027, 0.5, 0.2587], ["Ge", 0.7472, 0.75, 0.2587], ["Si", 0.1223, 0.375, 0.2156], ["Ge", 0.3778, 0.125, 0.2156], ["Si", 0.1223, 0.875, 0.2156], ["Ge", 0.3778, 0.625, 0.2156], ["Si", 0.6223, 0.375, 0.2156], ["Ge", 0.8778, 0.125, 0.2156], ["Si", 0.6223, 0.875, 0.2156], ["Ge", 0.8778, 0.625, 0.2156], ["Si", 0.0027, 0.25, 0.1725], ["Ge", 0.2472, 0.0, 0.1725], ["Si", 0.0027, 0.75, 0.1725], ["Ge", 0.2472, 0.5, 0.1725], ["Si", 0.5027, 0.25, 0.1725], ["Ge", 0.7472, 0.0, 0.1725], ["Si", 0.5027, 0.75, 0.1725], ["Ge", 0.7472, 0.5, 0.1725], ["Si", 0.1223, 0.125, 0.1293], ["Ge", 0.3778, 0.375, 0.1293], ["Si", 0.1223, 0.625, 0.1293], ["Ge", 0.3778, 0.875, 0.1293], ["Si", 0.6223, 0.125, 0.1293], ["Ge", 0.8778, 0.375, 0.1293], ["Si", 0.6223, 0.625, 0.1293], ["Ge", 0.8778, 0.875, 0.1293], ["Si", 0.9964, 0.0049, 0.0856], ["Ge", 0.2544, 0.2468, 0.0872], ["Si", 0.9969, 0.5062, 0.0868], ["Ge", 0.2434, 0.7553, 0.0856], ["Si", 0.4967, 0.0084, 0.0862], ["Ge", 0.7385, 0.2635, 0.085], ["Si", 0.5037, 0.5016, 0.0858], ["Ge", 0.7495, 0.7524, 0.085], ["Si", 0.1299, 0.3813, 0.0508], ["Ge", 0.3852, 0.1372, 0.038], ["Si", 0.109, 0.8728, 0.0421], ["Ge", 0.3877, 0.6392, 0.0448], ["Si", 0.6021, 0.3728, 0.038], ["Ge", 0.8868, 0.1536, 0.0451], ["Si", 0.6261, 0.8925, 0.0463], ["Ge", 0.8788, 0.6284, 0.0393], ["Si", 0.0294, 0.2654, 0.0024], ["Ge", 0.2114, 0.0304, 0.004], ["Si", 0.0329, 0.717, 0.9955], ["Ge", 0.2479, 0.511, 0.0073], ["Si", 0.5141, 0.2057, 0.9777], ["Ge", 0.7436, 0.0395, 0.0068], ["Si", 0.5128, 0.7671, 0.0037], ["Ge", 0.717, 0.5291, 0.9983], ["O", 0.199, 0.9739, 0.9514], ["O", 0.0979, 0.627, 0.5417], ["O", 0.7628, 0.69, 0.5828], ["O", 0.7944, 0.2737, 0.4775], ["Sc", 0.6275, 0.3136, 0.5779], ["O", 0.2912, 0.2847, 0.4879], ["Ta", 0.7535, 0.0517, 0.6382], ["O", 0.0074, 0.5556, 0.8904], ["O", 0.9473, 0.2098, 0.8193], ["O", 0.7405, 0.5289, 0.9443], ["Sc", 0.9794, 0.1363, 0.7508], ["O", 0.3417, 0.9042, 0.8911], ["O", 0.164, 0.7677, 0.8849], ["O", 0.732, 0.9062, 0.605], ["Sc", 0.7961, 0.1108, 0.8342], ["Ta", 0.8902, 0.7712, 0.6099], ["Ta", 0.2501, 0.5832, 0.5609], ["O", 0.1629, 0.1594, 0.7814], ["Ta", 0.3243, 0.4422, 0.8214], ["O", 0.9614, 0.5655, 0.7027], ["O", 0.8262, 0.9611, 0.9676], ["O", 0.6507, 0.1524, 0.981], ["Sc", 0.884, 0.3772, 0.7026], ["O", 0.6782, 0.4655, 0.6173], ["O", 0.6407, 0.8752, 0.9252], ["Sc", 0.6784, 0.5911, 0.5172], ["O", 0.1541, 0.2584, 0.6272], ["Sc", 0.3548, 0.7332, 0.8584], ["O", 0.6438, 0.1245, 0.8044], ["O", 0.8427, 0.5154, 0.5315], ["O", 0.1188, 0.2892, 0.8887], ["O", 0.0368, 0.3166, 0.7348], ["Sc", 0.1214, 0.6162, 0.6653], ["O", 0.4615, 0.9448, 0.6631], ["O", 0.9796, 0.8741, 0.5781], ["O", 0.4383, 0.3665, 0.8602], ["O", 0.6309, 0.5924, 0.4516], ["O", 0.4107, 0.2191, 0.6403], ["O", 0.6269, 0.9128, 0.767], ["O", 0.1792, 0.7427, 0.7256], ["O", 0.0041, 0.9544, 0.4825], ["Sc", 0.1038, 0.4355, 0.9215], ["Ta", 0.1053, 0.2202, 0.8363], ["O", 0.0408, 0.992, 0.7153], ["O", 0.0029, 0.3577, 0.9655], ["Ta", 0.4841, 0.9562, 0.9196], ["O", 0.0151, 0.3921, 0.5711], ["O", 0.2368, 0.9537, 0.5554], ["O", 0.1611, 0.374, 0.8131], ["O", 0.7043, 0.9953, 0.6905], ["Sc", 0.0662, 0.9919, 0.5392], ["O", 0.1164, 0.1541, 0.99], ["Sc", 0.8632, 0.4779, 0.5943], ["O", 0.2634, 0.7888, 0.4805], ["O", 0.8138, 0.7171, 0.758], ["O", 0.2174, 0.5475, 0.6204], ["O", 0.1372, 0.1211, 0.4514], ["Ta", 0.2037, 0.3538, 0.7395], ["Ta", 0.409, 0.4423, 0.9125], ["O", 0.4112, 0.0123, 0.8075], ["O", 0.204, 0.4477, 0.6915], ["O", 0.8784, 0.7945, 0.6692], ["O", 0.4725, 0.9097, 0.58], ["O", 0.6144, 0.6711, 0.9853], ["Ta", 0.9868, 0.718, 0.8871], ["Sc", 0.2984, 0.8866, 0.6091], ["Sc", 0.8404, 0.8509, 0.7984], ["Sc", 0.3699, 0.8636, 0.5201], ["O", 0.2381, 0.0162, 0.6533], ["O", 0.0096, 0.1584, 0.553], ["O", 0.8208, 0.2168, 0.7266], ["Sc", 0.6862, 0.0975, 0.7443], ["O", 0.4807, 0.4055, 0.463], ["O", 0.2527, 0.519, 0.7647], ["O", 0.6525, 0.7117, 0.6872], ["O", 0.4478, 0.0937, 0.9507], ["O", 0.2768, 0.4477, 0.9551], ["Sc", 0.2985, 0.3753, 0.6358], ["O", 0.8035, 0.3063, 0.5692], ["O", 0.6543, 0.1687, 0.6216], ["O", 0.4892, 0.5871, 0.9092], ["O", 0.5182, 0.8098, 0.8497], ["O", 0.8076, 0.0982, 0.8959], ["O", 0.1736, 0.7957, 0.6495], ["Sc", 0.9071, 0.3291, 0.5182], ["Ta", 0.8218, 0.6645, 0.7054], ["Ta", 0.3041, 0.6896, 0.7633], ["O", 0.2979, 0.9806, 0.729], ["O", 0.9149, 0.3606, 0.6439], ["O", 0.1038, 0.6239, 0.4461], ["Ta", 0.0054, 0.2504, 0.6045], ["O", 0.4596, 0.4723, 0.6655], ["Ta", 0.5959, 0.5542, 0.657], ["O", 0.3323, 0.5396, 0.5123], ["O", 0.7494, 0.9292, 0.8455], ["O", 0.5727, 0.4624, 0.5382], ["O", 0.2801, 0.2222, 0.7113], ["Ta", 0.1743, 0.9104, 0.6979], ["O", 0.3582, 0.3168, 0.7806], ["O", 0.735, 0.5072, 0.6977], ["O", 0.8141, 0.7072, 0.4821], ["O", 0.9948, 0.7545, 0.9499], ["O", 0.9858, 0.4497, 0.4717], ["O", 0.133, 0.6107, 0.9876], ["O", 0.4653, 0.9548, 0.4785], ["O", 0.6297, 0.1109, 0.4482], ["O", 0.4366, 0.7412, 0.7345], ["Ta", 0.5948, 0.7989, 0.5843], ["O", 0.8599, 0.0222, 0.7786], ["Ta", 0.3877, 0.0988, 0.6775], ["O", 0.9084, 0.1125, 0.6333], ["Sc", 0.5569, 0.8605, 0.7094], ["O", 0.4445, 0.8375, 0.9665], ["O", 0.9719, 0.6268, 0.6196], ["O", 0.3299, 0.4111, 0.5738], ["Ta", 0.1626, 0.9387, 0.8975], ["O", 0.9612, 0.7622, 0.8314], ["O", 0.577, 0.7434, 0.5313], ["O", 0.8147, 0.7487, 0.8986], ["O", 0.4991, 0.1168, 0.7243], ["O", 0.986, 0.9231, 0.8961], ["Sc", 0.3465, 0.1286, 0.7681], ["Sc", 0.9698, 0.6157, 0.5008], ["O", 0.2729, 0.7892, 0.8072], ["Ta", 0.4134, 0.3748, 0.5191], ["O", 0.3972, 0.5975, 0.8148], ["Sc", 0.6607, 0.6716, 0.9219], ["O", 0.552, 0.0442, 0.8762], ["O", 0.3225, 0.7324, 0.5709], ["O", 0.1635, 0.0669, 0.8598], ["O", 0.4964, 0.2466, 0.5432], ["Ta", 0.5595, 0.9576, 0.8222], ["O", 0.5344, 0.6804, 0.6198], ["Ta", 0.8087, 0.9379, 0.9099], ["O", 0.4907, 0.3244, 0.9475], ["O", 0.2673, 0.5001, 0.8782]]}, "structure_after_r2scan": {"lattice_angstrom": [[11.106, 0.0, 0.0], [0.0, 11.106, 0.0], [0.0, 0.0, 32.199]], "sites_fractional": [["Si", 0.0331, 0.0145, 0.4334], ["Ge", 0.2433, 0.2286, 0.435], ["Si", 0.0281, 0.501, 0.4256], ["Ge", 0.2236, 0.7273, 0.4293], ["Si", 0.5243, 0.0098, 0.4352], ["Ge", 0.7301, 0.223, 0.4284], ["Si", 0.5266, 0.4976, 0.428], ["Ge", 0.738, 0.7105, 0.4311], ["Si", 0.1347, 0.3625, 0.3875], ["Ge", 0.3856, 0.1165, 0.3911], ["Si", 0.1213, 0.8732, 0.3874], ["Ge", 0.3804, 0.6173, 0.3913], ["Si", 0.6264, 0.3663, 0.3843], ["Ge", 0.8852, 0.1161, 0.3906], ["Si", 0.6228, 0.866, 0.3923], ["Ge", 0.8815, 0.6096, 0.3854], ["Si", 0.0007, 0.2466, 0.3456], ["Ge", 0.2492, 0.9999, 0.3457], ["Si", 0.9995, 0.7493, 0.3446], ["Ge", 0.2507, 0.4985, 0.3452], ["Si", 0.4976, 0.2457, 0.3445], ["Ge", 0.7486, 0.9944, 0.3471], ["Si", 0.5005, 0.7474, 0.3467], ["Ge", 0.746, 0.4951, 0.3425], ["Si", 0.1223, 0.125, 0.3018], ["Ge", 0.3778, 0.375, 0.3018], ["Si", 0.1223, 0.625, 0.3018], ["Ge", 0.3778, 0.875, 0.3018], ["Si", 0.6223, 0.125, 0.3018], ["Ge", 0.8778, 0.375, 0.3018], ["Si", 0.6223, 0.625, 0.3018], ["Ge", 0.8778, 0.875, 0.3018], ["Si", 0.0027, 0.0, 0.2587], ["Ge", 0.2472, 0.25, 0.2587], ["Si", 0.0027, 0.5, 0.2587], ["Ge", 0.2472, 0.75, 0.2587], ["Si", 0.5027, 0.0, 0.2587], ["Ge", 0.7472, 0.25, 0.2587], ["Si", 0.5027, 0.5, 0.2587], ["Ge", 0.7472, 0.75, 0.2587], ["Si", 0.1223, 0.375, 0.2156], ["Ge", 0.3778, 0.125, 0.2156], ["Si", 0.1223, 0.875, 0.2156], ["Ge", 0.3778, 0.625, 0.2156], ["Si", 0.6223, 0.375, 0.2156], ["Ge", 0.8778, 0.125, 0.2156], ["Si", 0.6223, 0.875, 0.2156], ["Ge", 0.8778, 0.625, 0.2156], ["Si", 0.0027, 0.25, 0.1725], ["Ge", 0.2472, 0.0, 0.1725], ["Si", 0.0027, 0.75, 0.1725], ["Ge", 0.2472, 0.5, 0.1725], ["Si", 0.5027, 0.25, 0.1725], ["Ge", 0.7472, 0.0, 0.1725], ["Si", 0.5027, 0.75, 0.1725], ["Ge", 0.7472, 0.5, 0.1725], ["Si", 0.1223, 0.125, 0.1293], ["Ge", 0.3778, 0.375, 0.1293], ["Si", 0.1223, 0.625, 0.1293], ["Ge", 0.3778, 0.875, 0.1293], ["Si", 0.6223, 0.125, 0.1293], ["Ge", 0.8778, 0.375, 0.1293], ["Si", 0.6223, 0.625, 0.1293], ["Ge", 0.8778, 0.875, 0.1293], ["Si", 0.9952, 0.0025, 0.0854], ["Ge", 0.2525, 0.2481, 0.0868], ["Si", 0.9963, 0.507, 0.0869], ["Ge", 0.2415, 0.7547, 0.0856], ["Si", 0.4942, 0.0088, 0.0863], ["Ge", 0.7371, 0.263, 0.0852], ["Si", 0.5027, 0.4997, 0.0852], ["Ge", 0.7475, 0.7536, 0.0853], ["Si", 0.1239, 0.3785, 0.0498], ["Ge", 0.3778, 0.132, 0.0373], ["Si", 0.1054, 0.867, 0.0409], ["Ge", 0.3815, 0.6346, 0.0441], ["Si", 0.5975, 0.3672, 0.0367], ["Ge", 0.8794, 0.1462, 0.0447], ["Si", 0.6184, 0.8882, 0.0459], ["Ge", 0.8753, 0.628, 0.0396], ["Si", 0.0212, 0.2579, 0.0033], ["Ge", 0.2047, 0.0257, 0.0041], ["Si", 0.0245, 0.7142, 0.9942], ["Ge", 0.2387, 0.5096, 0.0061], ["Si", 0.5047, 0.1989, 0.979], ["Ge", 0.7338, 0.0336, 0.0066], ["Si", 0.5083, 0.759, 0.0033], ["Ge", 0.7174, 0.5214, 0.0007], ["O", 0.187, 0.9691, 0.9509], ["O", 0.0836, 0.6221, 0.5386], ["O", 0.7384, 0.6943, 0.5776], ["O", 0.782, 0.2755, 0.4758], ["Sc", 0.6135, 0.312, 0.5771], ["O", 0.2846, 0.2819, 0.4851], ["Ta", 0.7398, 0.0497, 0.6382], ["O", 0.9965, 0.5534, 0.8891], ["O", 0.943, 0.2182, 0.8225], ["O", 0.7484, 0.5239, 0.9469], ["Sc", 0.9759, 0.1404, 0.751], ["O", 0.3274, 0.8963, 0.8903], ["O", 0.1483, 0.7687, 0.8804], ["O", 0.7116, 0.9068, 0.6039], ["Sc", 0.7915, 0.1125, 0.835], ["Ta", 0.8696, 0.772, 0.6039], ["Ta", 0.2354, 0.5789, 0.5574], ["O", 0.1572, 0.1661, 0.7823], ["Ta", 0.3139, 0.4513, 0.8187], ["O", 0.9551, 0.5678, 0.6982], ["O", 0.8148, 0.9535, 0.967], ["O", 0.6426, 0.1458, 0.9803], ["Sc", 0.8772, 0.3791, 0.7009], ["O", 0.6654, 0.4665, 0.6151], ["O", 0.6288, 0.8699, 0.9235], ["Sc", 0.6648, 0.5982, 0.5178], ["O", 0.1419, 0.2533, 0.6238], ["Sc", 0.333, 0.7272, 0.8549], ["O", 0.6402, 0.1274, 0.8051], ["O", 0.83, 0.5167, 0.53], ["O", 0.1272, 0.307, 0.888], ["O", 0.0307, 0.3193, 0.7329], ["Sc", 0.1081, 0.6199, 0.6616], ["O", 0.4858, 0.9601, 0.6639], ["O", 0.9607, 0.8693, 0.5706], ["O", 0.4084, 0.3564, 0.8583], ["O", 0.6236, 0.5934, 0.4509], ["O", 0.402, 0.2218, 0.6384], ["O", 0.6289, 0.9151, 0.7676], ["O", 0.1782, 0.7484, 0.7199], ["O", 0.9865, 0.9523, 0.4758], ["Sc", 0.0823, 0.4384, 0.926], ["Ta", 0.1019, 0.2279, 0.8375], ["O", 0.0409, 0.0015, 0.7128], ["O", 0.9854, 0.3445, 0.9653], ["Ta", 0.4706, 0.9461, 0.9199], ["O", 0.0017, 0.3888, 0.5692], ["O", 0.2138, 0.9508, 0.5473], ["O", 0.1537, 0.3825, 0.8117], ["O", 0.7094, 0.0005, 0.6929], ["Sc", 0.0448, 0.9917, 0.5319], ["O", 0.1144, 0.1528, 0.9898], ["Sc", 0.85, 0.4728, 0.5923], ["O", 0.2598, 0.7848, 0.4776], ["O", 0.8093, 0.7248, 0.7525], ["O", 0.2006, 0.5471, 0.6172], ["O", 0.1298, 0.1175, 0.4489], ["Ta", 0.1976, 0.358, 0.7365], ["Ta", 0.3984, 0.4332, 0.9115], ["O", 0.4071, 0.0156, 0.8034], ["O", 0.1949, 0.4486, 0.6876], ["O", 0.8652, 0.7966, 0.6635], ["O", 0.4443, 0.9102, 0.5805], ["O", 0.6135, 0.6649, 0.9866], ["Ta", 0.9742, 0.7161, 0.8848], ["Sc", 0.262, 0.8829, 0.6003], ["Sc", 0.8243, 0.8547, 0.796], ["Sc", 0.3649, 0.8629, 0.5156], ["O", 0.2467, 0.009, 0.649], ["O", 0.9936, 0.1574, 0.5493], ["O", 0.8159, 0.2221, 0.7277], ["Sc", 0.6772, 0.1075, 0.7448], ["O", 0.4759, 0.4052, 0.4616], ["O", 0.2375, 0.5254, 0.7607], ["O", 0.6447, 0.7126, 0.6839], ["O", 0.4403, 0.0812, 0.9521], ["O", 0.2649, 0.4511, 0.952], ["Sc", 0.2852, 0.373, 0.6334], ["O", 0.7887, 0.3061, 0.5669], ["O", 0.6447, 0.1714, 0.6228], ["O", 0.5029, 0.5591, 0.9108], ["O", 0.5005, 0.808, 0.8457], ["O", 0.794, 0.0942, 0.8963], ["O", 0.1465, 0.8023, 0.6448], ["Sc", 0.8946, 0.3305, 0.5156], ["Ta", 0.8148, 0.6675, 0.7007], ["Ta", 0.3006, 0.6913, 0.7592], ["O", 0.2959, 0.9877, 0.7244], ["O", 0.9029, 0.3537, 0.642], ["O", 0.0972, 0.6235, 0.4442], ["Ta", 0.9923, 0.2455, 0.6017], ["O", 0.4497, 0.4716, 0.6648], ["Ta", 0.5845, 0.5546, 0.6552], ["O", 0.3181, 0.5357, 0.5088], ["O", 0.7369, 0.9287, 0.8448], ["O", 0.5609, 0.464, 0.5368], ["O", 0.2712, 0.2243, 0.709], ["Ta", 0.1695, 0.9145, 0.6942], ["O", 0.3498, 0.3255, 0.7766], ["O", 0.7285, 0.5091, 0.6944], ["O", 0.8003, 0.7122, 0.4824], ["O", 0.9903, 0.7527, 0.9481], ["O", 0.9751, 0.4503, 0.4697], ["O", 0.1174, 0.6002, 0.9849], ["O", 0.4593, 0.9576, 0.4756], ["O", 0.6258, 0.1098, 0.4457], ["O", 0.4336, 0.7469, 0.7312], ["Ta", 0.5707, 0.8034, 0.5839], ["O", 0.8621, 0.0263, 0.7806], ["Ta", 0.3895, 0.0985, 0.6754], ["O", 0.8947, 0.106, 0.6292], ["Sc", 0.5621, 0.8624, 0.7101], ["O", 0.4373, 0.8211, 0.9648], ["O", 0.9486, 0.6262, 0.6148], ["O", 0.3185, 0.4112, 0.5716], ["Ta", 0.1495, 0.9377, 0.897], ["O", 0.9392, 0.7567, 0.8295], ["O", 0.5505, 0.7508, 0.5302], ["O", 0.8041, 0.7453, 0.8986], ["O", 0.4945, 0.1302, 0.7241], ["O", 0.9727, 0.9202, 0.8943], ["Sc", 0.3414, 0.1365, 0.7659], ["Sc", 0.9545, 0.616, 0.498], ["O", 0.2587, 0.7874, 0.8029], ["Ta", 0.4041, 0.3739, 0.5165], ["O", 0.3956, 0.6005, 0.8066], ["Sc", 0.6594, 0.6582, 0.9244], ["O", 0.5349, 0.0381, 0.8761], ["O", 0.3048, 0.729, 0.567], ["O", 0.151, 0.0725, 0.8617], ["O", 0.4851, 0.2457, 0.5419], ["Ta", 0.5502, 0.9565, 0.8228], ["O", 0.518, 0.679, 0.6183], ["Ta", 0.7954, 0.9333, 0.9098], ["O", 0.473, 0.3113, 0.9462], ["O", 0.2798, 0.5355, 0.8729]]}, "definitions": "The barrier for holes is the channel's valence edge less the insulator's, and that for electrons is the insulator's conduction edge less the channel's. By our own rule, the glass's valence edge passes over one filled level for every 20 anions, which in oxides usually puts it 0.2 to 0.7 eV under the highest, and with nitrogen can put it further. Its conduction edge passes over up to as many empty levels that are spread over fewer than ten atoms.", "run_times": ["r²SCAN and HSE06 on the channel's crystal in our DFT code (8 atoms): 40 s on 16 vCPUs (AMD EPYC).", "melt, quench and vibrations of the glass with PET-MAD, 6 runs (102 atoms): 1,487 to 1,581 s each on 4 vCPUs (AMD EPYC).", "r²SCAN relaxation of the glass in our DFT code, 6 runs (102 atoms): 207 to 460 s each on 16 vCPUs (AMD EPYC).", "levels of the glass in our DFT code, once with HSE06 and twice with dielectric-dependent PBE0, 6 runs (102 atoms): 228 to 411 s each on 16 vCPUs (AMD EPYC).", "melt and quench of the insulator on the channel with PET-MAD, 10 runs (224 atoms): 568 to 1,535 s each on 16 vCPUs (AMD EPYC, Intel Xeon).", "r²SCAN relaxation of the stack in our DFT code, 10 runs (224 atoms): 166 to 635 s each on 16 vCPUs (AMD EPYC, Intel Xeon)."]}